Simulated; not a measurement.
{"formula": "Sc4V2Al3C3", "space_group": "C2/c", "property": "electric field gradients and quadrupole couplings", "method": {"name": "r²SCAN", "program": "dft", "known_error": "In our tests on 74 crystals, 83 quadrupole couplings of various elements lay typically 10% from the measured ones, and within 25% four times in five, though small ones can be far off."}, "notes": ["The gradients are for atoms at rest. Vzz is the tensor's principal value of largest size. A coupling is the size of eQVzz/h, for the isotope's tabulated quadrupole moment Q (Stone, IAEA, INDC(NDS)-0833, 2021). A site's number counts its element's sites in the structure's order."], "caution": "Some of these results are doubtful; see the notes after them.", "values": {"sites": {"Sc1": {"Vzz_1e21_V_per_m2": 1.61, "asymmetry": 0.7, "isotope": "45Sc", "quadrupole_coupling_size_MHz": 8.58, "highest_NQR_line_MHz": 1.74}, "Sc2": {"Vzz_1e21_V_per_m2": 1.47, "asymmetry": 0.71, "isotope": "45Sc", "quadrupole_coupling_size_MHz": 7.8, "highest_NQR_line_MHz": 1.58}, "V": {"Vzz_1e21_V_per_m2": 3.65, "asymmetry": 0.7, "isotope": "51V", "quadrupole_coupling_size_MHz": 4.59, "highest_NQR_line_MHz": 0.932}, "Al1": {"Vzz_1e21_V_per_m2": -4.13, "asymmetry": 0.73, "Vzz_axis": "at 89° to its shortest bond (to Al)", "isotope": "27Al", "quadrupole_coupling_size_MHz": 14.6, "highest_NQR_line_MHz": 4.05}, "Al2": {"Vzz_1e21_V_per_m2": -3.92, "asymmetry": 0.76, "Vzz_axis": "at 90° to its shortest bond (to Al)", "isotope": "27Al", "quadrupole_coupling_size_MHz": 13.9, "highest_NQR_line_MHz": 3.83}, "C1": {"Vzz_1e21_V_per_m2": -0.69, "asymmetry": 0.37}, "C2": {"Vzz_1e21_V_per_m2": 0.75, "asymmetry": 0.4}}}, "structure": {"cell": {"a": 9.522, "b": 5.518, "c": 14.218, "beta": 103.44}, "sites": [["Sc", "8f", 0.1157, 0.0731, 0.0924], ["Sc", "8f", 0.2128, 0.0887, 0.4076], ["V", "8f", 0.0634, 0.412, 0.9284], ["Al", "4e", 0, 0.861, 0.25], ["Al", "8f", 0.1392, 0.4446, 0.2481], ["C", "4c", 0.25, 0.25, 0], ["C", "8f", 0.0749, 0.2752, 0.4999]], "relaxed_in": "r²SCAN", "starting_structure": "a calculated one from the Open Quantum Materials Database"}, "ground_state": {"method": "r²SCAN", "program": "dft", "energy_above_hull_meV_per_atom": 94, "magnetic_order": "none"}, "notes_on_the_results": {"notes": ["By Löwdin's projections, Al1's p orbital along the axis of Vzz holds 1.05 electrons, and the two across it 0.70 each on average; Al2's p orbital along the axis of Vzz holds 1.04 electrons, and the two across it 0.70 each on average. These counts move charge from anions to cations, so they compare only between sites with like neighbours, and to about 0.03 electron. In our tests such counts followed large changes of a gradient, but not always those of about 10%.", "At Sc1, Sc2, V, C1 and C2, a coarser mesh of k-points may change the gradient by up to a quarter, or by 0.04 × 10²¹ V/m² where it is small."]}, "run_times": {"this_property": ["r²SCAN single point with electric field gradients, 2 runs (24 atoms): 18 s (576 k-points) and 19 s (243 k-points) on 16 vCPUs (AMD EPYC).", "r²SCAN single point (24 atoms, 243 k-points): 16 s on 16 vCPUs (AMD EPYC).", "Together these used 14 vCPU-minutes."]}}